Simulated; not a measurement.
{"formula": "La0.476Nd0.524AlO3", "space_group": "Pm-3m", "property": "random alloy", "of": {"alloy": "La1-xNdxAlO3", "x": 0.524}, "method": {"name": "r²SCAN on a special quasirandom cell of 105 atoms, at 0 K and without the entropy of mixing; the gap is HSE06's without spin–orbit coupling, self-consistent on one k-point, plus what a dense mesh adds in the end members, and with degenerate band edges averaged", "program": "Our DFT code, and icet 4.0 for the arrangement", "known_error": "We have no test on such alloys, and in our tests on seven alloys with a gap and no moments, whose interaction parameters were between 0 and 0.25 eV, those lay 0.03 eV from measured or fitted values on average, usually above."}, "notes": ["Holding 4f in the core leaves false steps in volume: in our tests on insulators it was about 2% too large with Pr or Nd and 1 to 2% too small with Dy to Tm, against about 0.5% too large with La, Y or Lu. So the end members' difference in size, and the mixing energy that comes from it, can be far off where that difference is small.", "The distances are means over each shared site's 12 nearest atoms.", "Nd is calculated as trivalent, with its 4f electrons held in the core, so their moment and levels are left out. Its PAW file is pslibrary's, regenerated with an added f projector that was set by agreement with VASP.", "Holding 4f in the core leaves false steps in formation energy from one lanthanide to the next. In our tests against measurement, and relative to La₂O₃, the sesquioxides in plain r²SCAN are bound too weakly by 0.4 eV for each Pr, 0.25 for Nd and 0.1 for Sm, and too strongly by up to 0.1 for Tb to Er and 0.2 for Tm. Gd's and Lu's, with 4f in the valence, are 0.15 and 0.2 too weak on that scale. The steps are smaller in alloys. A frozen 4f shell overstates the lanthanides' contraction. In our r²SCAN tests against measured cells, insulators' volumes were typically 2% too large with Pr or Nd and 1 to 2% too small with Dy to Tm, against 0.5% too large with Y, La or Lu."], "caution": "Some of these results are doubtful; see the notes after them.", "structure": {"cell": {"a": 3.769}, "sites": [[{"La": 0.476, "Nd": 0.524}, "1a", 0, 0, 0], ["Al", "1b", 0.5, 0.5, 0.5], ["O", "3c", 0, 0.5, 0.5]], "relaxed_in": "r²SCAN", "starting_structure": "one between the relaxed LaAlO3 and NdAlO3, both begun in the structure of LaAlO3, which is a calculated one from the Materials Project"}, "values": {"band_gap_eV": null, "end_members_gaps_in_this_structure_eV": {"LaAlO3": 4.86, "NdAlO3": 4.33}, "mixing_energy_meV_per_atom": -0.9, "interaction_parameter_eV_per_shared_site": -0.019, "formation_energy_eV_per_atom": -3.585, "density_g_per_cm3": 6.72, "volume_Å3_per_atom": 10.71, "volume_above_vegards_law_percent": 0.3, "mean_nearest_neighbour_distances_Å": {"La–O": 2.68, "Nd–O": 2.66}}, "ground_state": {"method": "r²SCAN", "program": "our DFT code", "energy_above_hull_meV_per_atom": 11}, "notes_on_the_results": {"notes": ["Those differ slightly, which adds to the error of any difference between the runs, and can by itself fail a check.", "Its gap in HSE06 has no value. Taken as they stand, this cell's levels give 4.93 eV, but that is 0.3 eV above the line between the end members' gaps, which may come from a distortion that they weren't free to make, or from so small a cell's lack of the clusters that would narrow it.", "By a learned potential, NdAlO3 would distort in this structure and gain 9 meV per atom. Its energy and volume leave that out, while the alloy's cell was free to distort, so the mixing energy may be too low, and the departure from Vegard's law may be the distortion's.", "Among measured and predicted phases the hull is of NdAlO3 (R-3c) and LaAlO3 (R-3c), and lies 12 meV per atom below the end members in this structure, from which the mixing energy is taken.", "The structure is the supercell's average, in LaAlO3's symmetry, and the atoms lie up to 0.24 Å from its sites. A learned potential took the relaxation's first steps, and DFT finished it.", "The formation energy is relative to double hcp La, double hcp Nd, fcc Al and O₂ molecules."]}, "run_times": {"this_property": ["Our DFT code, r²SCAN single point, 2 runs (5 atoms): 2 s (686 k-points) and 7 s (256 k-points, spin-polarised) on 4 vCPUs.", "Our DFT code, r²SCAN relaxation (5 atoms, 256 k-points, 5 steps): 8 s on 4 vCPUs (Intel Xeon).", "Our DFT code, r²SCAN single point with band energies, 2 runs (5 atoms, 256 k-points): 3 s (bands at 16 k-points) and 7 s (bands at 72 k-points) on 4 vCPUs.", "The learned potential PET-OMat, first guess at the structure, which DFT may not use (5 atoms): 12 s on 4 vCPUs (AMD EPYC).", "Our DFT code, r²SCAN single point, 4 runs (5 atoms): from 4 s (686 k-points) to 6 s (256 k-points, spin-polarised) on 4 vCPUs, summing to 19 s.", "Our DFT code, r²SCAN relaxation (5 atoms, 256 k-points, 6 steps): 8 s on 4 vCPUs (AMD EPYC).", "Our DFT code, r²SCAN relaxation (105 atoms, 2×2×2 k-mesh, 5 steps): 40 s on 16 vCPUs (AMD EPYC).", "Our DFT code, r²SCAN single point with band energies, 3 runs (5 atoms, 256 k-points): from 5 s (bands at 72 k-points) to 5 s (bands at 10 k-points) on 4 vCPUs (AMD EPYC), summing to 15 s.", "Our DFT code, r²SCAN single point with band energies (105 atoms, 1 k-point, bands at 2 k-points): 13 s on 16 vCPUs (AMD EPYC).", "The learned potential PET-OMat, relaxations of the shaken end members, with the choice of their supercell (105 atoms): 87 s on 4 vCPUs (AMD EPYC).", "Our DFT code, HSE06 single point with band energies, 2 runs (5 atoms, bands at 2 k-points): 5 s (5×5×5 k-mesh) and 6 s (21 k-points) on 16 vCPUs (AMD EPYC).", "Our DFT code, HSE06 single point with band energies, 2 runs (5 atoms, bands at 2 k-points): 12 s (5×5×5 k-mesh) and 13 s (21 k-points) on 16 vCPUs (AMD EPYC).", "icet and the learned potential PET-OMat, search for a special quasirandom structure, and its relaxation to start DFT from (105 atoms): 5.1 min on 4 vCPUs (AMD EPYC).", "Our DFT code, HSE06 single point with unfolded bands (105 atoms, 1 k-point, bands at 2 k-points): 9.2 min on 16 vCPUs (AMD EPYC).", "Together these used 3.4 vCPU-hours.", "Its runs, timed or not, include those on its pure end members."]}}